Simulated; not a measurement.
{"series": "cyclo[C(CH3)N(CH3)SiN(CH3)]* → SiN(C(CH3)(NCH3))(CH3)*, on the clean faces of conductors", "what_changes": "the face", "about": "These values are gathered from the members' own records, and the series may have further members that aren't given here. A pair of members is compared in the methods that have both. The methods disagree on it if two put it in opposite orders, each by more than any stated margin, and it's otherwise too close to tell if one is within that margin. Signs are counted likewise. A percentage is null where the mean size is within the margin. Agreement between methods doesn't show that they're right.", "quantities": [{"quantity": "the reaction's energy, in eV", "methods_and_checks": ["Plane-wave PAW DFT. rev-vdW-DF2 made the structures and vibrations, from starts that learned potentials proposed, and r²SCAN+rVV10, optB88-vdW and RPBE are single points on those structures. optB88-vdW is close kin to rev-vdW-DF2, so their agreement shows little, and RPBE has no dispersion, so it binds large fragments too weakly. A star marks what is adsorbed. Each fragment is alone in its cell on a clean face, where a film that grows is crowded and rough. Energies are electronic, with no zero-point energy unless they say so. Against 9 binding energies of H, O and small molecules on Ru, Rh and Ir, derived from measurements, the mean absolute error was 0.33 eV (29% of the mean size) in rev-vdW-DF2, 0.49 (43%) in r²SCAN+rVV10, 0.33 (29%) in optB88-vdW and 0.29 (25%) in RPBE. In rev-vdW-DF2, all of them were too strong. RPBE's error is mostly that of NH₃ and two alkanes, which it binds too weakly or not at all. In rev-vdW-DF2, 7 differences between them of over 0.2 eV (0.61 on average) were 25% off, and 100% had the right sign. So rev-vdW-DF2 missed our pass mark (0.2 eV and 25%, with differences under 50% off and 85% right in sign). Trends between faces are barely tested. No measured case had a halogen, a precursor or a large ligand, or was on Mo or a compound."], "members": [{"member": "Co(0001)", "rev-vdW-DF2": 0.01, "r²SCAN+rVV10": -0.28, "optB88-vdW": -0.06, "RPBE": -0.8}, {"member": "Ir(111)", "rev-vdW-DF2": -0.07, "r²SCAN+rVV10": -0.17, "optB88-vdW": -0.15, "RPBE": -0.7}, {"member": "Ni(111)", "rev-vdW-DF2": -0.2, "r²SCAN+rVV10": -0.24, "optB88-vdW": -0.25, "RPBE": -0.95}, {"member": "NiSi(010)", "rev-vdW-DF2": -0.43, "r²SCAN+rVV10": -0.55, "optB88-vdW": -0.44, "RPBE": -1.01}, {"member": "Ru(10-11)", "rev-vdW-DF2": -0.69, "r²SCAN+rVV10": -0.78, "optB88-vdW": -0.68, "RPBE": -0.66}], "agreement": {"margin": 0.05, "all methods but RPBE": {"on_each_member's_sign": {"agree": 4, "disagree": 0, "too_close_to_tell": 1}, "on_each_pair's_order": {"agree": 8, "disagree": 1, "too_close_to_tell": 1}}, "all methods": {"on_each_member's_sign": {"agree": 4, "disagree": 0, "too_close_to_tell": 1}, "on_each_pair's_order": {"agree": 4, "disagree": 4, "too_close_to_tell": 2}}, "r²SCAN+rVV10 against rev-vdW-DF2": {"on_each_member's_sign": {"agree": 4, "disagree": 0, "too_close_to_tell": 1}, "on_each_pair's_order": {"agree": 8, "disagree": 1, "too_close_to_tell": 1}, "mean_difference": -0.128, "mean_absolute_difference_as_percent_of_the_mean_size": 45.7, "mean_absolute_difference_in_changes_between_members_as_percent_of_their_mean_size": 30.1}, "optB88-vdW against rev-vdW-DF2": {"on_each_member's_sign": {"agree": 4, "disagree": 0, "too_close_to_tell": 1}, "on_each_pair's_order": {"agree": 10, "disagree": 0}, "mean_difference": -0.04, "mean_absolute_difference_as_percent_of_the_mean_size": 15.7, "mean_absolute_difference_in_changes_between_members_as_percent_of_their_mean_size": 13.6}, "RPBE against rev-vdW-DF2": {"on_each_member's_sign": {"agree": 4, "disagree": 0, "too_close_to_tell": 1}, "on_each_pair's_order": {"agree": 5, "disagree": 4, "too_close_to_tell": 1}, "mean_difference": -0.548, "mean_absolute_difference_as_percent_of_the_mean_size": 200.0, "mean_absolute_difference_in_changes_between_members_as_percent_of_their_mean_size": 105.1}}}, {"quantity": "the barrier, as the rise from the reactants to the highest of them, the top and the products, in eV", "methods_and_checks": ["Plane-wave PAW DFT. rev-vdW-DF2 made the structures and vibrations, from starts that learned potentials proposed, and r²SCAN+rVV10, optB88-vdW and RPBE are single points on those structures. optB88-vdW is close kin to rev-vdW-DF2, so their agreement shows little, and RPBE has no dispersion, so it binds large fragments too weakly. A star marks what is adsorbed. Each fragment is alone in its cell on a clean face, where a film that grows is crowded and rough. Energies are electronic, with no zero-point energy unless they say so. Against 15 barriers of small molecules on Ru, Rh, Ir and NiAl, derived from measurements (three are those of functionals that match molecular beams, one of them RPBE), the mean absolute error was 0.41 eV (46% of the mean size) in rev-vdW-DF2, 0.50 (55%) in r²SCAN+rVV10, 0.35 (39%) in optB88-vdW and 0.16 (18%) in RPBE. On average rev-vdW-DF2 put the 7 from the gas 0.56 eV (77%) too low, the 5 splittings on the surface 0.29 eV (31%) too low and the 3 recombinations 0.28 eV (22%) too high. In rev-vdW-DF2, 29 differences between them of over 0.2 eV (0.87 on average) were 58% off, and 86% had the right sign. So rev-vdW-DF2 missed our pass mark (0.2 eV and 25%, with differences under 50% off and 85% right in sign). RPBE met it. Trends between faces are barely tested. No measured case had a halogen, a precursor or a large ligand, or was on Mo or a silicide."], "members": [{"member": "Co(0001)", "note": "The Si–N distance is already 2.67 Å in the minimum before this saddle, which is past what counts as a bond.", "rev-vdW-DF2": 0.33, "r²SCAN+rVV10": 0.23, "optB88-vdW": 0.35, "RPBE": 0.38}, {"member": "Ir(111)", "rev-vdW-DF2": 0.6, "r²SCAN+rVV10": 0.68, "optB88-vdW": 0.58, "RPBE": 0.59}, {"member": "Ni(111)", "rev-vdW-DF2": 0.41, "r²SCAN+rVV10": 0.41, "optB88-vdW": 0.43, "RPBE": 0.46}, {"member": "NiSi(010)", "rev-vdW-DF2": 0.19, "r²SCAN+rVV10": 0.19, "optB88-vdW": 0.16, "RPBE": 0.15}, {"member": "Ru(10-11)", "rev-vdW-DF2": 0.17, "r²SCAN+rVV10": 0.18, "optB88-vdW": 0.18, "RPBE": 0.16}], "agreement": {"margin": 0.05, "all methods but RPBE": {"on_each_member's_sign": {"agree": 5, "disagree": 0}, "on_each_pair's_order": {"agree": 7, "disagree": 0, "too_close_to_tell": 3}}, "all methods": {"on_each_member's_sign": {"agree": 5, "disagree": 0}, "on_each_pair's_order": {"agree": 7, "disagree": 0, "too_close_to_tell": 3}}, "r²SCAN+rVV10 against rev-vdW-DF2": {"on_each_member's_sign": {"agree": 5, "disagree": 0}, "on_each_pair's_order": {"agree": 7, "disagree": 0, "too_close_to_tell": 3}, "mean_difference": -0.002, "mean_absolute_difference_as_percent_of_the_mean_size": 11.2, "mean_absolute_difference_in_changes_between_members_as_percent_of_their_mean_size": 34.3}, "optB88-vdW against rev-vdW-DF2": {"on_each_member's_sign": {"agree": 5, "disagree": 0}, "on_each_pair's_order": {"agree": 9, "disagree": 0, "too_close_to_tell": 1}, "mean_difference": 0.0, "mean_absolute_difference_as_percent_of_the_mean_size": 5.9, "mean_absolute_difference_in_changes_between_members_as_percent_of_their_mean_size": 13.0}, "RPBE against rev-vdW-DF2": {"on_each_member's_sign": {"agree": 5, "disagree": 0}, "on_each_pair's_order": {"agree": 9, "disagree": 0, "too_close_to_tell": 1}, "mean_difference": 0.008, "mean_absolute_difference_as_percent_of_the_mean_size": 9.4, "mean_absolute_difference_in_changes_between_members_as_percent_of_their_mean_size": 22.2}}}]}